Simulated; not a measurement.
{"property": "migration barrier of a dopant or an impurity", "host": "GaAs", "host_structure": "zinc-blende", "guest": "Ca", "defect": "interstitial Ca", "charge": 2, "unpaired_electrons": 0, "choice_of_charge": "Only this charge was tried. It needn't be the stable one at a given Fermi level.", "definition": "The highest point of the lowest path that was found on which the guest can travel without end in at least one direction, counted from the defect's lowest form (a form is a relaxed local minimum), at a fixed charge and spin. As for diffusion in equilibrium, the path needn't pass through that form, though a guest that starts there has to get out of it first. The guest may take a host atom's site while that atom stays beside it (within 3.3 Å for the lowest form, unless the path has a lower one, and about 4.7 Å on the way, or 0.3 Å more in the larger cell). It leaves out the energy to form the defect, and any trapping at others.", "method": "Plane-wave PAW DFT in our DFT code, on the host's r²SCAN lattice, with the supercell fixed and all atoms free. Forms were relaxed from many starts and joined by climbing-image elastic bands, in r²SCAN at 420 eV, in 64 sites with 2×2×2 k-points. The search then went on from its low forms and hops in 216 sites with one mean-value k-point. In all it took 43 relaxations and 10 bands in r²SCAN. r²SCAN's barrier is from single points on the deciding structures, at 520 eV with 2×2×2 k-points. HSE06's adds to each of those the change from r²SCAN to HSE06 in the 64-site cell, where both relaxed the forms and the bands. HSE06 had no search of its own. The barrier has no spin polarisation. Single points at 420 eV, with the searches' k-points, then tested the lowest form and the highest saddle against r²SCAN's triplet and, if that lay under 2.5 eV above, against a start with opposite spins. Warnings about magnetism can come from those. A charged cell has a uniform background, and no correction, which would nearly cancel in a barrier. There is no zero-point, thermal, spin–orbit or added dispersion term.", "known_errors": "Against measured barriers of interstitials, r²SCAN missed 13 in covalent semiconductors, mostly silicon, by 0.11 eV on average (at worst 0.75 too low); 5 of H, Li and He in TiO₂, SnO₂ and In₂O₃ by 0.42 eV on average (at worst 1.15 too low); and 10 loosely measured ones, most in nitrides, by 0.43 eV on average (at worst 1.15 too low). HSE06 did about as well. None was of a halogen or in HfO₂, ZrO₂ or Al₂O₃, and a measured barrier can include trapping or be along a harder direction. The search can miss a lower form or path. A second one, with other random starts and twice the effort, moved 3 of 97 barriers by over 0.1 eV. VASP, on the same structures, came within 0.02 eV of 18 r²SCAN barriers of closed-shell defects in hosts with a gap, on average, and 0.11 at worst.", "migration_barrier_eV": {"r2SCAN": 1.49, "HSE06": 1.52}, "r2SCAN_barrier_is_for_travel": "in all three dimensions", "directions": {"about": "These are r²SCAN's as relaxed, and those by extent count from form A. Directions and planes are in the conventional cell, and stand for their equivalents, which together may span more dimensions than one path does. All but the lowest had a lighter search, and so are upper bounds.", "r2SCAN_barriers_by_extent_of_travel_eV": {"in all three dimensions": 1.47}}, "path": {"about": "Structures and energies here are r²SCAN's as relaxed, before the final single points, and energies count from form A. A letter stands for all of a form's copies by symmetry, and a hop may be taken either way. Up to five of the lowest forms are listed, with those on the path. Other atoms than those named may lie well off their sites.", "forms": {"A": {"r2SCAN_energy_eV": 0.0, "is": "Ca between the sites. Nearest to the guest are 4 Ga at 2.74 to 2.75 Å and 6 As at 2.89 Å."}, "B": {"r2SCAN_energy_eV": 0.28, "is": "Ca between the sites. Nearest to the guest are 4 As at 2.63 Å and 6 Ga at 2.99 to 3.00 Å."}}, "hops": [{"hop": 1, "between": ["A", "B"], "largest_moves": "Ca by 2.5 Å", "r2SCAN_energies_along_it_eV": [0.0, 0.55, 1.47, 0.99, 0.46, 0.28], "is_the_highest": true}], "a_sequence_of_hops_that_repeats": [1, 1], "at_the_highest_saddle": "Nearest to the guest are 3 As at 2.61 Å and 3 Ga at 2.74 Å."}, "r2SCAN_as_relaxed_by_sites_in_the_supercell_eV": {"64": 1.54, "216": 1.47, "64, for the larger cell's form and saddle": 1.54}, "structures": {"about": "The cells are the host's r²SCAN ones. The atoms are those within 4.5 Å of the guest, in Å from it, as r²SCAN relaxed them. The saddle needn't lie beside the lowest form.", "space_group": "F-43m (216)", "conventional_cell_ang": [[5.667, 0.0, 0.0], [0.0, 5.667, 0.0], [0.0, 0.0, 5.667]], "supercell_ang": [[0.0, 0.0, 17.001], [17.001, 0.0, 0.0], [0.0, 17.001, 0.0]], "lowest_form": ["Ca 0.00 0.00 0.00", "Ga 1.58 -1.58 1.58", "Ga -1.58 -1.59 -1.58", "Ga -1.59 1.59 1.58", "Ga 1.58 1.59 -1.59", "As 0.00 0.00 -2.89", "As 0.00 -2.89 0.00", "As 2.89 0.00 0.00", "As -2.89 0.00 0.00", "As 0.00 2.89 0.00", "As 0.00 0.00 2.89"], "highest_saddle": ["Ca 0.00 0.00 0.00", "As -2.30 0.87 -0.87", "As 0.87 0.87 2.30", "As 0.87 -2.30 -0.87", "Ga -0.80 -0.80 -2.49", "Ga -0.80 2.49 0.80", "Ga 2.49 -0.80 0.80", "As -2.02 -2.02 2.02", "Ga -3.56 -0.64 0.64", "Ga -0.64 -0.64 3.56", "Ga -0.64 -3.56 0.64", "Ga 2.15 2.15 -2.15", "As 0.74 0.74 -3.61", "As 0.74 3.61 -0.74", "As 3.61 0.74 -0.74"]}, "warnings_in_any_run_including_those_set_aside": {"cutoff_below_recommended": "The cutoff of 420 eV is below the recommended 500 eV.", "neb_end_point": "The last end point is at least 0.287 eV higher than another geometry on the same side of the energy maximum, so the barrier from this end point is underestimated.", "lost_moment": "An atom or the cell lost its initial magnetic moment."}, "run_times": ["a first look at one charge, with several r²SCAN relaxations side by side, in our DFT code (65 atoms): 672 s on 16 vCPUs (AMD EPYC).", "a stretch of the search, which is many r²SCAN relaxations and elastic bands, in our DFT code, 2 runs (65 atoms): 494 to 3,994 s each on 16 vCPUs (AMD EPYC).", "r²SCAN single point, in our DFT code, 2 runs (65 atoms): 70 to 74 s each on 16 vCPUs (AMD EPYC).", "a stretch of the search, which is many r²SCAN relaxations and elastic bands, in our DFT code (217 atoms): 2,098 s on 32 vCPUs (AMD EPYC).", "r²SCAN single point, at the higher cutoff and on the finer mesh, in our DFT code, 2 runs (217 atoms): 569 to 609 s each on 16 vCPUs (AMD EPYC).", "relaxations in r²SCAN and then in HSE06, in our DFT code (65 atoms): 307 s on 16 vCPUs (AMD EPYC).", "elastic bands in r²SCAN and then in HSE06, with their ends' relaxations, in our DFT code (65 atoms): 1,287 s on 16 vCPUs (AMD EPYC).", "HSE06 single point, in our DFT code (65 atoms): 302 s on 16 vCPUs (AMD EPYC).", "r²SCAN single points that test a closed shell against spin-polarised states, in our DFT code (217 atoms): 766 s on 32 vCPUs (AMD EPYC).", "r²SCAN and HSE06 single points that test a closed shell against spin-polarised states, in our DFT code, 2 runs (65 atoms): 1,546 to 1,661 s each on 16 vCPUs (AMD EPYC)."]}